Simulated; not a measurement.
{"step": "CCHCCHCC* → CCHCC* + CHC*", "face": "Ru(10-15)", "about": "Part of a network of reactions for the thermal atomic layer deposition of Ru on itself. The slab was cut from the crystal at rev-vdW-DF2's lattice (a = 2.711, c = 4.276 Å), and is 7.2 Å thick, with its lowest 50% of atoms held. It has narrow (0001) terraces, between steps of both close-packed sorts. In rev-vdW-DF2's tests of this slab with Cl, CO and an adatom, a finer k-mesh than the energies' moved an energy of adsorption by up to 0.01 eV (0.6%), a wider cell (where the site was the same) by 0.01 eV (0.6%), and more held layers by 0.13 eV (7.0%), where the percentages are of those energies' mean size.", "method": "Plane-wave PAW DFT in our DFT code. rev-vdW-DF2 made the structures and vibrations, from starts that learned potentials proposed, and r²SCAN+rVV10, optB88-vdW and RPBE are single points on those structures. optB88-vdW is close kin to rev-vdW-DF2, so their agreement shows little, and RPBE has no dispersion, so it binds large fragments too weakly. A star marks what is adsorbed. Each fragment is alone in its cell on a clean face, where a film that grows is crowded and rough. Energies are electronic, with no zero-point energy unless they say so. The slab is Ru80, with its lowest 40 atoms held, in a cell of 1.35 nm² by 22.5 Å, with a dipole correction. Its k-mesh is 2×2 shifted for structures and 3×3 for energies, which are extrapolated from a Gaussian smearing of 0.2 eV. Each energy had a search for lower electronic states. rev-vdW-DF2's also tested for a magnet, and the other methods have spin only where it found one. Wavenumbers are with the slab held still, so by the reduced mass the stretch of a bond to one of its atoms is too low, by up to about half where that atom is much the lighter. Reactants and products are each at their lowest found, and apart, from runs that aren't among those timed here. Atoms count as bonded within 1.22 times the sum of their covalent radii plus 0.1 Å, and hollows of different stacking aren't told apart.", "search": "The learned potential PET-MAD began 18 scans and 40 guesses with the bonds half made, and refined the lowest, which it also tried at 24 other places. Another learned potential climbed from 32 copies of the lowest tops. DFT tried 3 of the lowest paths, and a lower one may exist. Moves between sites and conformers are taken to be faster than the step. One calculator jumped between all these structures, which is the likely cause of any warning on its trajectory's energy.", "known_errors": ["Against 15 barriers of small molecules on Ru, Rh, Ir and NiAl, derived from measurements (three are those of functionals that match molecular beams, one of them RPBE), the mean absolute error was 0.41 eV (46% of the mean size) in rev-vdW-DF2, 0.50 (55%) in r²SCAN+rVV10, 0.35 (39%) in optB88-vdW and 0.16 (18%) in RPBE. On average rev-vdW-DF2 put the 7 from the gas 0.56 eV (77%) too low, the 5 splittings on the surface 0.29 eV (31%) too low and the 3 recombinations 0.28 eV (22%) too high. In rev-vdW-DF2, 29 differences between them of over 0.2 eV (0.87 on average) were 58% off, and 86% had the right sign. So rev-vdW-DF2 missed our pass mark (0.2 eV and 25%, with differences under 50% off and 85% right in sign). RPBE met it. Trends between faces are barely tested. No measured case had a halogen, a precursor or a large ligand, or was on Mo or a silicide.", "A random 162 steps were searched again on PET-MAD alone, about three times as hard and from another seed. In rev-vdW-DF2 its top was over 0.1 eV lower (about 14% of a typical barrier) in 24, and that much higher in 11. Only 10 of the lower ones were converged saddles that lead to the products, and those were at most 0.5 eV lower.", "As a test of the program alone, VASP made r²SCAN+rVV10 single points on the same structures for 1099 steps of smaller fragments without spin. Its barriers differed from our DFT code's by a mean 0.004 eV (0.6% of their mean size), and by at most 0.03."], "outcome": "The top is a saddle that was converged on DFT's forces, with a negative curvature along its mode. DFT relaxations from its two sides gave the structures before and after it. Those could stop at 0.05 eV/Å, so either may be a shelf and no true minimum.", "top_above_the_reactants_eV": {"rev-vdW-DF2": 0.9, "r²SCAN+rVV10": 0.97, "optB88-vdW": 0.94, "RPBE": 0.95, "range": "0.07 eV, 7% of their mean size (0.07 eV without RPBE)"}, "reaction_energy_eV": {"rev-vdW-DF2": -0.54, "r²SCAN+rVV10": -0.6, "optB88-vdW": -0.52, "RPBE": -0.57, "range": "0.08 eV, 14% of their mean size (0.08 eV without RPBE)", "signs": "agree"}, "rates": {"about": "By transition-state theory, at kT/h over the highest in free energy of the top and the two sides, with no tunnelling, diffusion or count of equivalent paths. Where two fragments meet, a constant is per site, and is to be multiplied by both coverages. The adsorbate's atoms vibrate harmonically on a rigid slab, with imaginary modes and those under 50 cm⁻¹ raised to that, which understates the entropy of what is loosely bound.", "°C": [200, 300, 400], "forward": {"rev-vdW-DF2_zero_point_change_to_the_top_eV": -0.08, "rev-vdW-DF2_prefactor_over_the_top_at_300_°C_per_s": "6.7e+12", "log10_rate_constant_per_s": {"rev-vdW-DF2": [4.1, 5.6, 6.8], "r²SCAN+rVV10": [3.3, 5.1, 6.3], "optB88-vdW": [3.7, 5.3, 6.5], "RPBE": [3.5, 5.2, 6.4], "range": [0.8, 0.5, 0.5], "range_without_RPBE": [0.8, 0.5, 0.5]}}, "backward": {"rev-vdW-DF2_zero_point_change_to_the_top_eV": 0.0, "rev-vdW-DF2_prefactor_over_the_top_at_300_°C_per_s": "3.2e+12", "log10_rate_constant_per_s": {"rev-vdW-DF2": [-2.9, -0.2, 1.7], "r²SCAN+rVV10": [-4.2, -1.3, 0.8], "optB88-vdW": [-3.1, -0.4, 1.6], "RPBE": [-3.7, -0.9, 1.1], "range": [1.3, 1.1, 0.9], "range_without_RPBE": [1.3, 1.1, 0.9]}}}, "in_rev-vdW-DF2": {"apart": {"CCHCCHCC*": "C to 4 Ru; C to 2 Ru (×2); C to 1 Ru (×2); C to 3 Ru", "CHC*": "C to 3 Ru; C to 2 Ru", "CCHCC*": "C to 4 Ru; C to 2 Ru; C to 1 Ru; C to 3 Ru"}, "along_the_path": {"before": {"eV_against_the_top_on_the_structures_mesh": -0.94, "parting_C5–C6_Å": 1.44, "bonded": "C to 3 Ru (×2); C to 2 Ru (×2); C to 1 Ru (×2)"}, "top": {"eV_against_the_top_on_the_structures_mesh": 0.0, "parting_C5–C6_Å": 1.97, "bonded": "C to 3 Ru (×2); C to 2 Ru (×3); C to 1 Ru"}, "after": {"eV_against_the_top_on_the_structures_mesh": -0.97, "parting_C5–C6_Å": 3.03, "bonded": "C to 3 Ru (×2); C to 2 Ru (×2); C to 1 Ru; C to 4 Ru"}}, "at_the_top": {"bonds_to_the_slab_Å": {"C1–Ru(s)": [2.02, 2.05, 2.16], "C2–Ru(s)": [2.08, 2.2], "C3–Ru(s)": [2.3], "C5–Ru(s)": [1.96, 2.1], "C6–Ru(s)": [2.21, 2.33], "C8–Ru(s)": [2.03, 2.03, 2.08]}, "own_bonds_Å": {"C1–C2": 1.38, "C2–C3": 1.43, "C3–H4": 1.09, "C3–C5": 1.44, "C6–H7": 1.1, "C6–C8": 1.45}, "bader_charge_e": -1.69, "bader_charges_e": {"C1": -0.41, "C2": -0.33, "C3": -0.04, "H4": 0.07, "C5": -0.33, "C6": -0.27, "H7": 0.07, "C8": -0.46}, "work_function_eV": {"clean": 4.87, "with_it": 4.63}, "d_band_centre_of_the_bonded_atoms_when_clean_eV": -1.46, "largest_move_of_a_slab_atom_Å": 0.15, "wavenumbers_cm-1": "488i 195 268 325 350 378 397 423 434 447 458 496 523 598 728 745 903 1006 1102 1116 1229 1455 2982 3040", "structure_Å": "C1 0.00 0.00 0.05; C2 0.90 -0.90 0.58; C3 1.27 -2.08 1.31; H4 1.44 -2.09 2.39; C5 1.45 -3.24 0.48; C6 1.75 -5.13 0.93; H7 1.67 -5.27 2.02; C8 0.70 -5.51 0.00; Ru(s) 0.27 1.37 -1.46; Ru(s) 0.53 -1.37 -1.53; Ru(s) -1.88 -0.26 -0.64; Ru(s) 2.85 -1.14 -0.08; Ru(s) 0.85 -3.98 -1.39; Ru(s) 3.22 -3.86 -0.11; Ru(s) 3.40 -6.44 -0.08; Ru(s) 1.16 -6.79 -1.49; Ru(s) -1.23 -5.65 -0.61"}}, "run_times": ["a search for a fragment's poses with the learned potential PET-MAD (88 atoms): 571 s on 16 vCPUs (Intel Xeon).", "a search for a step's saddles with the learned potential PET-MAD (88 atoms): 371 s on 16 vCPUs (Intel Xeon).", "rev-vdW-DF2 search for a saddle and its ends in our DFT code, with the learned potential PET-MAD choosing the steps (88 atoms): 1,229 s on 16 vCPUs (AMD EPYC).", "rev-vdW-DF2 relaxation of a slab in our DFT code (80 atoms): 45 s on 16 vCPUs (AMD EPYC).", "rev-vdW-DF2 single point on a slab in our DFT code, with a search for lower electronic states, 3 runs (80 to 88 atoms): 29 to 888 s each on 16 vCPUs (AMD EPYC, Intel Xeon).", "r²SCAN+rVV10 single point on a slab in our DFT code, with a search for lower electronic states, 2 runs (80 to 88 atoms): 156 to 309 s each on 16 vCPUs (AMD EPYC, Intel Xeon).", "optB88-vdW single point on a slab in our DFT code, with a search for lower electronic states, 2 runs (80 to 88 atoms): 54 to 79 s each on 16 vCPUs (AMD EPYC).", "RPBE single point on a slab in our DFT code, with a search for lower electronic states, 2 runs (80 to 88 atoms): 37 to 143 s each on 16 vCPUs (AMD EPYC, Intel Xeon).", "searches for saddles and their ends with a learned potential, and not DFT (88 atoms): 20 s on one shared H100.", "rev-vdW-DF2 force constants of an adsorbate by finite differences in our DFT code, 2 runs (88 atoms): 1,071 to 1,106 s each on 16 vCPUs (Intel Xeon)."]}